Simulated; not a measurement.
{"material": "Hf0.5Zr0.5O2 with N on 6.25% of the anion sites and compensating vacancies on 3.12% of the O sites, stress-free", "series": ["Hf0.5Zr0.5O2 with 2n N on anion sites and n anion vacancies, in a cell of 32 formula units, stress-free: the number n changes", "Fluorite oxides with 4 N on anion sites and 2 anion vacancies, in a cell of 32 formula units, stress-free: the host changes"], "method": "Plane-wave PAW DFT in our DFT code, with static nuclei, in a neutral periodic cell of 32 formula units, Hf16Zr16O58N4. Structures were searched with the learned potential PET-MAD, which also proposed the steps, and relaxed on r²SCAN+rVV10's forces at the k-point (¼, ¼, ¼). Values in r²SCAN, PBEsol and LDA are each relaxed again in that functional, on its own lattice, and HSE06's are single points on the r²SCAN+rVV10 structures. Energies, gaps and charges are taken on four k-points that include Γ, after a search for lower electronic states, which also tries spin in the main method, and in the others if the gap is narrow. A gap is between the last filled and the first empty level there, a defect's included. The smooth cutoff is centred at 570 eV, or 510 eV in HSE06. The cell's edges are free and its angles held. The polar phase's long axis is a, its polar and spacer layers alternate along b, and its polar axis is c. Space groups are those of the pure oxides. The starting state was tested for a plateau by relaxing its atoms further, towards 0.001 eV/Å, and then its cell if they moved, and any fall of over 0.5 meV per formula unit was kept. The reversed states and any minimum on a route weren't tested so. The cations are in one fixed quasi-random arrangement. Coordinations are Hoppe's effective ones, with their weighted bond lengths. The dopants' and vacancies' sites aren't searched again in the reversed state, so it can differ in energy. Uniform reversal is a climbing elastic band on which the rows of anions along c are held in step, as is the ions' net shift along a and b. The atoms are otherwise free. A barrier is its top over the starting state. That top wasn't tested for a second unstable direction, so a lower way may lie beside it. The polarisation is half the charge that a reversal moves along c, by Berry phases. Those phases, and the images' and the reversed state's energies, are at (¼, ¼, ¼). The steepest slope is the field along c at which the band's own path would run downhill throughout. Nothing is relaxed in a field, so it only estimates the intrinsic coercive field. Real films switch by nuclei and moving walls, at lower fields. The free path holds no atoms, and its barrier depends on the cell's size. It was searched with PET-MAD, on which its way between the saddles rests. The other methods have only the saddle that is highest in the main one.", "known_errors": ["The checks against measurements give mean differences, for r²SCAN+rVV10 unless another method is named. Our marks were set beforehand. A value's is in brackets, and changes between compositions or stresses have to be within 50% of their size, with 80% going the right way.", "The polarisation by the tetragonal route, against spontaneous ones inferred from Y-doped HfO2 films: 12% off on 3 values (mark 20%). This met our marks.", "That polarisation, against √3 times the remanent one of (111) HfO2 films with Ce, Y or Zr: 2.1 times as large on 5 values (mark 20%); the changes are 46% off; 2 of 2 go the right way. This missed our marks. A remanent value counts only the part of a film that is polar and switches.", "The steepest slope of a uniform reversal's energy against its polarisation, on the route where it's least, against the coercive fields along c of (111) HfO2 films with Ce, Y or Zr: 7.7 times as large on 5 values (mark 50%). This missed our marks. Films switch by nuclei and moving walls.", "Barriers have no measured values. Other dopants weren't checked, nor the effects of vacancies or strain.", "VASP's r²SCAN+rVV10 differs by 4% on 22 barriers (of 74 meV per formula unit on average).", "In undoped crystals, on 24 barriers (of 106 meV per formula unit on average), the differences from the RPA are 5% for r²SCAN+rVV10, 7% for r²SCAN, 5% for PBEsol, 9% for LDA and 12% for HSE06.", "The free path is searched twice, the second time harder, and the lower sound one is kept. ", "Our DFT code warns that the Berry phases' mesh is coarse, but 2×2×4 k-points changed 15 polarisations by 0.3% at most.", "Another quasi-random arrangement of the dopants changed 48 uniform barriers by 11% on average, and 37 meV per formula unit at most."], "starting_state": {"r²SCAN+rVV10": {"a_b_c_A": [5.211, 5.065, 5.081], "volume_per_cation_site_A3": 33.52, "by_element": {"Hf": {"coordination": 6.5, "bond_A": 2.127, "bader_charge_e": 2.7}, "Zr": {"coordination": 6.6, "bond_A": 2.152, "bader_charge_e": 2.66}, "N": {"coordination": 3.7, "bond_A": 2.168, "bader_charge_e": -1.77}, "O": {"coordination": 3.4, "bond_A": 2.137, "bader_charge_e": -1.36}}, "mean_anion_shifts_from_fluorite_A": {"tetragonal_along_a": 0.303, "polar_along_c": 0.226, "antipolar_along_c": 0.211}}, "gap_eV": {"r²SCAN+rVV10": 3.76, "HSE06": 4.71}}, "uniform_reversal": {"by the tetragonal structure": {"motion": "The threefold oxygens go back through their fluorite sites, and the same layers end polar.", "no_band_to_a_reversed_state": "In r²SCAN+rVV10 the reversed state distorted past our own limits for counting it as that phase, or changed its variant. It ended 0.26 Å rms from the pure polar phase, with 4 atoms over 0.7 Å from its sites, and 38% of the way to the tetragonal phase.", "barrier_to_the_tetragonal_phase_meV_per_formula_unit": {"r²SCAN+rVV10": 19.5, "HSE06": 19.8}, "r²SCAN+rVV10": {"tetragonal_minimum": "yes", "anions'_mean_travel_against_the_cations_A": 0.219, "effective_charge_of_an_anion_over_that_travel_e": -2.03, "images": {"charge_switched_uC_per_cm2": [0.0, 5.4, 11.0, 16.8, 21.9, 31.9, 41.1], "energy_meV_per_formula_unit": [0.0, 3.8, 11.6, 17.9, 19.5, 13.7, 8.8], "largest_force_left_eV_per_A": 0.03}}, "top": {"r²SCAN+rVV10": {"a_b_c_A": [5.183, 5.078, 5.078], "volume_per_cation_site_A3": 33.41, "by_element": {"Hf": {"coordination": 6.3, "bond_A": 2.125, "bader_charge_e": 2.71}, "Zr": {"coordination": 6.5, "bond_A": 2.155, "bader_charge_e": 2.67}, "N": {"coordination": 3.8, "bond_A": 2.173, "bader_charge_e": -1.78}, "O": {"coordination": 3.3, "bond_A": 2.137, "bader_charge_e": -1.36}}, "mean_anion_shifts_from_fluorite_A": {"tetragonal_along_a": 0.258, "polar_along_c": 0.104, "antipolar_along_c": 0.08}}, "gap_eV": {"r²SCAN+rVV10": 3.81, "HSE06": 4.76}}}, "with the layers changing roles": {"motion": "The spacer layers turn polar as the polar ones turn into spacers. Halfway is the Pbcn structure, or the tetragonal one where the antipolar shift vanishes.", "barrier_meV_per_formula_unit": {"r²SCAN+rVV10": 46.9, "r²SCAN": 43.8, "PBEsol": 46.4, "HSE06": 45.9}, "polarisation_uC_per_cm2": {"r²SCAN+rVV10": 45.4, "r²SCAN": 43.8, "PBEsol": 46.5, "LDA": 46.9}, "steepest_slope_as_a_field_there_and_back_MV_per_cm": {"r²SCAN+rVV10": [6.1, 3.3], "r²SCAN": [5.9, 3.1], "PBEsol": [6.1, 3.2], "LDA": [8.4, 2.7]}, "reversed_state's_energy_meV_per_formula_unit": {"r²SCAN+rVV10": 40.2, "r²SCAN": 37.7, "PBEsol": 39.8, "LDA": 45.4}, "antipolar_shift_near_halfway_A": {"r²SCAN+rVV10": 0.01, "r²SCAN": 0.01, "PBEsol": 0.01, "LDA": 0.0}, "r²SCAN+rVV10": {"anions'_mean_travel_against_the_cations_A": 0.485, "effective_charge_of_an_anion_over_that_travel_e": -2.02, "images": {"charge_switched_uC_per_cm2": [0.0, 4.0, 8.0, 12.5, 17.1, 22.6, 28.3, 35.0, 43.9, 51.2, 57.1, 62.3, 67.0, 71.6, 76.0, 79.8, 83.5, 87.1, 90.7], "energy_meV_per_formula_unit": [0.0, 1.8, 6.0, 11.4, 16.4, 20.2, 21.6, 20.9, 19.5, 25.0, 31.8, 38.4, 43.2, 45.7, 46.7, 46.2, 44.1, 41.5, 40.2], "largest_force_left_eV_per_A": 0.08}}, "top": {"r²SCAN+rVV10": {"a_b_c_A": [5.222, 5.082, 5.081], "volume_per_cation_site_A3": 33.71, "by_element": {"Hf": {"coordination": 6.3, "bond_A": 2.117, "bader_charge_e": 2.71}, "Zr": {"coordination": 6.3, "bond_A": 2.144, "bader_charge_e": 2.66}, "N": {"coordination": 3.5, "bond_A": 2.147, "bader_charge_e": -1.77}, "O": {"coordination": 3.3, "bond_A": 2.132, "bader_charge_e": -1.36}}, "mean_anion_shifts_from_fluorite_A": {"tetragonal_along_a": 0.301, "polar_along_c": -0.171, "antipolar_along_c": 0.156}}, "gap_eV": {"r²SCAN+rVV10": 3.45, "HSE06": 4.31}}}, "across the cation planes": {"motion": "The threefold oxygens go on through a plane of cations, by the Pbcm structure. That moves charge the opposite way to the other two routes.", "no_band_to_a_reversed_state": "In r²SCAN+rVV10 the reversed state distorted past our own limits for counting it as that phase, or changed its variant. It ended 0.26 Å rms from the pure polar phase, with 4 atoms over 0.7 Å from its sites, and 35% of the way to the tetragonal phase."}}, "lowest_free_path_found": {"search": "PET-MAD relaxed 6 paths, towards 1 reversed state. The one that was kept, by its r²SCAN+rVV10 top, began as the route with the layers changing roles, taken as a moving front. It has 2 high summits in PET-MAD, of which r²SCAN+rVV10 refined 1.", "barrier_meV_per_formula_unit": {"r²SCAN+rVV10": 42.2, "r²SCAN": 39.3, "PBEsol": 41.9, "LDA": 46.8, "HSE06": 41.4}, "r²SCAN+rVV10": {"barrier_eV_per_cell": 1.35, "barrier_over_the_lowest_uniform_one": 0.9, "rows_of_oxygen_at_the_top": {"under a fifth of the way": 0, "on their way": 2, "over four fifths of the way": 14}}, "top": {"r²SCAN+rVV10": {"a_b_c_A": [5.236, 5.079, 5.076], "volume_per_cation_site_A3": 33.75, "by_element": {"Hf": {"coordination": 6.3, "bond_A": 2.117, "bader_charge_e": 2.7}, "Zr": {"coordination": 6.4, "bond_A": 2.144, "bader_charge_e": 2.66}, "N": {"coordination": 3.5, "bond_A": 2.141, "bader_charge_e": -1.76}, "O": {"coordination": 3.3, "bond_A": 2.132, "bader_charge_e": -1.36}}, "mean_anion_shifts_from_fluorite_A": {"tetragonal_along_a": 0.325, "polar_along_c": -0.213, "antipolar_along_c": 0.207}}, "gap_eV": {"r²SCAN+rVV10": 3.32, "HSE06": 4.17}}}, "changes": {"from": "Hf0.5Zr0.5O2, stress-free", "the barrier to uniform reversal with the layers changing roles, in meV per formula unit": "Not compared, as the two cases' bands pass by different structures halfway.", "the barrier on the lowest free path found, in meV per formula unit": {"methods_agree_on_the_sign": "yes", "note": "The two paths lead to different reversed states, by different routes, which the methods can rank differently."}}, "r²SCAN+rVV10_structure_at_the_top_with_the_layers_changing_roles": {"cell_A": [[10.443, 0.0, 0.0], [0.0, 10.164, 0.0], [0.0, 0.0, 10.161]], "fractional_positions": {"Hf": "0.0028 0.0136 0.0132; 0.0144 0.0030 0.5286; 0.9913 0.2609 0.7768; 0.0186 0.4913 0.5255; 0.9768 0.7501 0.2796; 0.2654 0.2586 0.5299; 0.2623 0.7613 0.5235; 0.4865 0.2574 0.2815; 0.4917 0.2596 0.7779; 0.5074 0.4873 0.0314; 0.5154 0.4940 0.5278; 0.4808 0.7497 0.2745; 0.7303 0.0033 0.7698; 0.7553 0.2508 0.0306; 0.7660 0.2652 0.5270; 0.7588 0.7451 0.0323", "Zr": "0.9895 0.2554 0.2750; 0.9961 0.5024 0.0253; 0.0091 0.7342 0.7640; 0.2450 0.0053 0.2755; 0.2368 0.9897 0.7802; 0.2536 0.2409 0.0284; 0.2353 0.5034 0.2691; 0.2425 0.4841 0.7816; 0.2578 0.7496 0.0086; 0.5108 0.9915 0.0280; 0.5107 0.9994 0.5208; 0.4952 0.7512 0.7692; 0.7462 0.9920 0.2731; 0.7413 0.5018 0.2752; 0.7432 0.5037 0.7857; 0.7634 0.7657 0.5356", "N": "0.1533 0.0900 0.1193; 0.1192 0.8624 0.9068; 0.8511 0.6545 0.8766; 0.8828 0.8803 0.1279", "O": "0.0819 0.1095 0.3768; 0.1781 0.1016 0.6151; 0.0869 0.1113 0.8565; 0.0997 0.3795 0.1515; 0.1480 0.3670 0.4029; 0.1162 0.3609 0.6530; 0.1389 0.3560 0.9025; 0.1418 0.6391 0.1263; 0.0728 0.5974 0.3649; 0.1680 0.6096 0.6233; 0.0944 0.5915 0.8706; 0.1399 0.8570 0.3688; 0.1147 0.8631 0.6335; 0.4145 0.1338 0.1278; 0.3330 0.1506 0.3736; 0.4290 0.1566 0.6140; 0.3354 0.1440 0.8667; 0.3510 0.3750 0.1523; 0.3946 0.3911 0.4027; 0.3658 0.3917 0.6504; 0.3904 0.3864 0.9006; 0.4024 0.6267 0.1274; 0.3226 0.6496 0.3687; 0.4216 0.6526 0.6088; 0.3367 0.6438 0.8605; 0.3441 0.8745 0.1460; 0.3930 0.8863 0.3976; 0.3609 0.8909 0.6464; 0.3967 0.8830 0.8948; 0.6693 0.0953 0.1161; 0.5800 0.1030 0.3627; 0.6738 0.1108 0.6152; 0.5842 0.1097 0.8717; 0.6027 0.3540 0.1492; 0.6433 0.3654 0.4019; 0.6151 0.3661 0.6524; 0.6410 0.3641 0.9022; 0.6553 0.5992 0.1190; 0.5741 0.6018 0.3661; 0.6688 0.6129 0.6253; 0.5806 0.6045 0.8742; 0.6021 0.8559 0.1488; 0.6443 0.8643 0.3987; 0.6113 0.8718 0.6485; 0.6585 0.8672 0.8995; 0.9119 0.1554 0.1201; 0.8272 0.1507 0.3669; 0.9236 0.1548 0.6162; 0.8466 0.1175 0.8820; 0.8464 0.3810 0.1516; 0.8939 0.3909 0.4019; 0.8658 0.3956 0.6530; 0.8867 0.3760 0.9034; 0.8941 0.6210 0.1447; 0.8204 0.6596 0.3698; 0.9235 0.6504 0.6007; 0.8932 0.8929 0.4052; 0.8676 0.8915 0.6722"}}, "run_times": ["tighter r²SCAN+rVV10 relaxations of the phases in our DFT code, 4 runs (94 atoms): 117 to 288 s each on 8 vCPUs (Intel Xeon).", "one route's r²SCAN+rVV10 relaxations and elastic bands in our DFT code, with starts and steps from PET-MAD, 3 runs (94 atoms): 296 to 2,215 s each on 8 vCPUs (AMD EPYC).", "a search for paths with PET-MAD, and its r²SCAN+rVV10 saddles in our DFT code, 2 runs (94 atoms): 326 to 363 s each on 16 vCPUs (AMD EPYC).", "r²SCAN+rVV10 single points in our DFT code, with a search for lower electronic states and Bader charges (94 atoms): 979 s on 16 vCPUs (AMD EPYC).", "the phases, bands and saddle relaxed again in r²SCAN, in our DFT code, with steps from PET-MAD (94 atoms): 923 s on 8 vCPUs (AMD EPYC).", "tighter r²SCAN relaxations of the phases in our DFT code (94 atoms): 351 s on 8 vCPUs (AMD EPYC).", "r²SCAN single points in our DFT code, with a search for lower electronic states (94 atoms): 359 s on 16 vCPUs (AMD EPYC).", "the phases, bands and saddle relaxed again in PBEsol, in our DFT code, with steps from PET-MAD (94 atoms): 706 s on 8 vCPUs (AMD EPYC).", "tighter PBEsol relaxations of the phases in our DFT code (94 atoms): 187 s on 8 vCPUs (AMD EPYC).", "PBEsol single points in our DFT code, with a search for lower electronic states (94 atoms): 81 s on 16 vCPUs (AMD EPYC).", "the phases, bands and saddle relaxed again in LDA, in our DFT code, with steps from PET-MAD (94 atoms): 1,097 s on 8 vCPUs (AMD EPYC).", "tighter LDA relaxations of the phases in our DFT code (94 atoms): 236 s on 8 vCPUs (Intel Xeon).", "LDA single points in our DFT code, with a search for lower electronic states (94 atoms): 80 s on 16 vCPUs (AMD EPYC).", "HSE06 single points in our DFT code, with a search for lower electronic states (94 atoms): 69 s on one H200.", "r²SCAN+rVV10 single points in our DFT code, with a search for lower electronic states and Berry phases (94 atoms): 991 s on 16 vCPUs (AMD EPYC).", "r²SCAN single points in our DFT code, with a search for lower electronic states and Berry phases (94 atoms): 512 s on 16 vCPUs (AMD EPYC).", "PBEsol single points in our DFT code, with a search for lower electronic states and Berry phases (94 atoms): 191 s on 16 vCPUs (AMD EPYC).", "LDA single points in our DFT code, with a search for lower electronic states and Berry phases (94 atoms): 165 s on 16 vCPUs (AMD EPYC).", "HSE06 single points in our DFT code, with a search for lower electronic states (94 atoms): 13 s on one H100."]}